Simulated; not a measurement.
{"formula": "MgAg2", "space_group": "I4/mmm", "property": "optical response and colour of a metal", "method": {"name": "r²SCAN", "program": "dft", "known_error": "In our tests on 21 metals, its reflectance near 633 nm missed the measured one by 4 percentage points in the median, but by 19 to 28 in copper, TiN and AuAl₂, and in an earlier test by 38 in VN."}, "notes": ["The spectrum is that of independent particles, without local fields or spin–orbit coupling. The free electrons' damping isn't calculated, but taken as 0.1 eV. The transitions between bands are smeared by 0.1 eV, and their lifetimes, which would smooth peaks and dips, are left out.", "A reflectance is a flat surface's at normal incidence, and the colour is that of its mirror reflection in daylight. They and ε are means over polarisations. The film is free-standing and has that mean ε, and the sunlight is AM1.5G. The sphere is far smaller than the wavelength, and a value for a range is a mean over photon energy. The dip is the lowest clear local minimum from 390 to 750 nm, and its place is only rough.", "r²SCAN puts the filled d bands of Ag too high, so any transitions from them begin too low, in a true metal by some tenths of an eV.", "The lowest plasmon is taken as the first energy at which ε₁ rises through zero with an ε₂ under 2, or under 5 if that zero is sharp. The strongest peak of energy loss can lie far higher."], "structure": {"cell": {"a": 3.368, "c": 9.347}, "sites": [["Mg", "2a", 0, 0, 0], ["Ag", "4e", 0, 0, 0.3349]], "relaxed_in": "r²SCAN", "starting_structure": "a calculated one from the Alexandria database"}, "values": {"unscreened_plasma_energy_of_free_electrons_eV": 8.59, "least_unscreened_plasma_energy_over_polarisations_eV": 8.38, "polarisation_of_plasmon_and_onset": "none, as they are those of the mean ε", "lowest_plasmon_eV": 7.31, "interband_onset_eV": null, "reflectance_percent": {"450 nm": 55, "550 nm": 91, "633 nm": 91, "650 nm": 91}, "permittivity_at_633_nm": {"ε1": -19, "ε2": 4.2}, "dip_in_reflectance": {"wavelength_nm": 430, "reflectance_percent": 46}, "interband_ε2": {"0.5 eV": 15, "0.75 eV": 41, "1 eV": 16, "1.25 eV": 8.1, "1.5 eV": 6.1, "2 eV": 2.9, "3 eV": 6.4, "5 eV": 3.4}, "plasmonic_quality_−ε1/ε2_at_633_nm": 4.4, "colour_CIELAB": {"L*": 96, "a*": -8, "b*": 22, "C*": 24}, "sunlight_absorbed_by_an_opaque_piece_percent": 13, "daylight_through_a_10_nm_film_percent": 52, "width_of_hyperbolic_range_eV": 0.0, "absorption_of_a_small_sphere_in_water_um2_per_um3": {"400 to 700 nm": 31, "700 to 1350 nm": 1.0}, "mean_interband_ε2_from_800_to_2500_nm": 18}, "ground_state": {"method": "r²SCAN", "program": "dft", "energy_above_hull_meV_per_atom": 15, "magnetic_order": "none"}, "notes_on_the_results": {"notes": ["The free electrons' plasma energy is 8.59 eV (8.4 across c and 9.0 along c). With the transitions between bands, the lowest plasmon lies at 7.31 eV, where the mean ε₁ rises through zero and ε₂, with the free electrons' part, is 1.4. By axis, the lowest plasmons are: 7.28 eV across c and 2.80 eV along c.", "Up to 8 eV, the mean ε₂ of the transitions between bands has local peaks of 43 at 0.8 eV and 7.5 at 3.2 eV. It is already over 1 at 0.3 eV, the lowest energy that is looked at, so no onset is given. A clear window, in which it stays under 1 just above the plasmon, is looked for only where the plasmon lies under 5 eV.", "At 633 nm, depending on the polarisation, it reflects 90% across c and 94% along c, a contrast of 5 points by the unrounded values.", "Between 0.5 and 5 eV, a small sphere of it in water absorbs with its most prominent peak at 2.65 eV, where its cross-section for each volume is 105 μm² per μm³ and ε is −3.6 + 1.3i for the polarisation that absorbs most. The sphere's plasmon needs ε₁ near −3.5 and a small ε₂.", "From 2.81 eV to 3.03 eV, ε₁ is negative for one polarisation and positive for another, and that is the widest of several such stretches. But to count as hyperbolic it has to be larger in size than ε₂ in both, and no such range is 0.05 eV wide. Within that stretch it comes nearest at 2.88 eV, where ε is −4.0 + 4.7i across c and 1.1 + 5.1i along c."]}, "run_times": {"this_property": ["r²SCAN single point with independent-particle optics (3 atoms, 1,125 k-points, 42 bands, k·p interpolation between the k-points): 29 s on 4 vCPUs (AMD EPYC)."]}}